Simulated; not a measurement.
{"formula": "LiCu2Si", "space_group": "Fm-3m", "property": "orbital make-up of the electronic states", "method": {"name": "r²SCAN, with Löwdin's projections of the states", "program": "our DFT code", "known_error": "In our tests on 61 crystals, our DFT code and VASP agreed within 0.05 eV on a centre and 1 point on a share nine times in ten, but another choice of orbitals often changes a share by 10 to 60% of itself, and typically moves a centre by 0.1 eV, or by 0.3 for an early metal's d and 0.7 for a metal's p."}, "notes": ["Our DFT code projects the states on free atoms' orbitals, made orthogonal by Löwdin's method, and our own script averages over energy, so counts and shares are approximate.", "A shell's centre is the mean energy of the middle 80% of its filled states, over all its element's atoms, and its marks are the means around their 10% and 90% points. Its count includes its share of the bonds, so a formally empty shell has one too.", "Energies are from the Fermi level, and states are counted down to −12 eV, or −17 for Si 3p. A shell may have gaps between its marks, so its centre is a mean and needn't be a level. Weight in a distant band can pull a mark far out, and the centre too.", "Densities of states are of both spins, and are converged to about 5%, except beside narrow peaks and in dips. Those at the Fermi level are averaged over about 0.1 eV, so beside a steep edge they take in its tail.", "The rest of the states lies in shells that aren't named, such as most elements' outer s, or in no orbital, as between the atoms. Most metals' empty p shells aren't projected on, so their neighbours' counts and shares take in part of that weight."], "caution": "The crystal's structure or ground state is in some doubt; see the notes after the results.", "structure": {"cell": {"a": 5.701}, "sites": [["Li", "4a", 0, 0, 0], ["Cu", "8c", 0.25, 0.25, 0.25], ["Si", "4b", 0.5, 0.5, 0.5]], "relaxed_in": "r²SCAN", "starting_structure": "a measured one from the Crystallography Open Database"}, "values": {"filled_shells": {"Cu 3d": {"electrons_per_atom": 9.8, "centre_eV": -3.7, "lower_mark_eV": -4.9, "upper_mark_eV": -2.6}, "Si 3p": {"electrons_per_atom": 3.7, "centre_eV": -3.87, "lower_mark_eV": -6.5, "upper_mark_eV": -0.7}}, "states_at_the_fermi_level_per_eV_per_atom": 0.22, "mean_states_per_eV_per_atom_in_ranges_from_the_fermi_level": {"−1.5 to 0 eV": 0.29, "−0.3 to 0 eV": 0.23, "0 to 0.3 eV": 0.21, "0 to 1.5 eV": 0.15}, "shares_at_the_fermi_level_percent": {"Si 3p": 52, "Cu 3d": 23, "the rest": 25}, "states_at_the_fermi_level_per_eV_per_atom_of_its_element": {"Cu 3d": 0.1, "Si 3p": 0.45}}, "ground_state": {"method": "r²SCAN", "program": "our DFT code", "energy_above_hull_meV_per_atom": 10, "magnetic_order": "none"}, "notes_on_the_results": {"notes": ["Within 1.5 eV of the Fermi level the density of states, per eV and atom and averaged over about 0.1 eV, is highest (0.39) at the lower end of that range. Within 1.5 eV of the Fermi level it is lowest (0.11) at +1.10 eV.", "The remaining notes are on the crystal's structure and ground state.", "Learned potentials relaxed some other structures of this formula and put them higher, and DFT didn't calculate them, so one may still be lower."]}, "run_times": {"this_property": ["Our DFT code, r²SCAN single point with density of states (4 atoms, 11×11×11 k-mesh, 20×20×20 k-mesh for the density of states): 8 s on 4 vCPUs (AMD EPYC)."]}}